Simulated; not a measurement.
{"formula": "Sr2PtAgAl4", "space_group": "Amm2", "property": "Bader charges", "method": {"name": "r²SCAN, with Bader's analysis of the density", "program": "our DFT code", "known_error": "In our tests on over 100 crystals, our DFT code's and VASP's mean charges of an element differed by 0.01 e in the median, and by about 0.3 e at most, in perchlorates, where our DFT code's match a calculation with all the electrons."}, "notes": ["Sites are numbered by element in the order of the structure's list, and are given only where an element's atoms differ by 0.05 e or more.", "A Bader charge is not an oxidation state: in a salt it's usually smaller, and in an alloy it also counts how the atoms share the space.", "Our own script averages the atoms' charges, and gives any maximum of the density on a bond between two like atoms of a non-metal or metalloid to those atoms.", "Electrons between the atoms, as in an electride, count as an atom's unless the density has a maximum there.", "The values leave out spin–orbit coupling."], "values": {"mean_charges_e": {"Sr": 1.34, "Pt": -3.89, "Ag": -2.38, "Al": 0.9}, "charges_of_unlike_sites_e": {"Al1": 1.04, "Al2": 0.75}, "mean_basin_volumes_Å3": {"Sr": 20.6, "Pt": 39.8, "Ag": 32.4, "Al": 17.6}}, "structure": {"cell": {"a": 7.42, "b": 4.27, "c": 11.599}, "sites": [["Sr", "2a", 0, 0, 0], ["Sr", "2b", 0.5, 0, 0.0984], ["Pt", "2a", 0, 0, 0.2698], ["Ag", "2b", 0.5, 0, 0.8246], ["Al", "4c", 0.1811, 0, 0.7261], ["Al", "4c", 0.3019, 0, 0.3725]], "relaxed_in": "r²SCAN", "starting_structure": "a calculated one from the Open Quantum Materials Database"}, "ground_state": {"method": "r²SCAN", "program": "our DFT code", "energy_above_hull_meV_per_atom": 39, "magnetic_order": "none"}, "run_times": {"this_property": ["Our DFT code, r²SCAN single point with Bader charges (8 atoms, 540 k-points): 31 s on 4 vCPUs (AMD EPYC)."]}}